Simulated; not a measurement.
{"formula": "PbEuBr4", "space_group": "R-3m", "property": "electric field gradients and quadrupole couplings", "method": {"name": "r²SCAN+rVV10", "program": "dft", "known_error": "In our tests on 74 crystals, none a known magnet or with a U, 83 quadrupole couplings lay typically 10% from the measured ones, but small ones can be far off, and in four salts with nearly degenerate d orbitals Fe's Mössbauer splittings were mostly 1.6 to 3 times too large."}, "notes": ["The gradients are for atoms at rest. Vzz is the tensor's principal value of largest size. A coupling is the size of eQVzz/h, for the isotope's tabulated quadrupole moment Q (Stone, IAEA, INDC(NDS)-0833, 2021). A site's number counts its element's sites in the structure's order.", "Spin–orbit coupling is left out, which can move the gradients at and beside Pb and Eu. In our tests it moved some heavy elements' by next to nothing, and Bi's in Bi₂Se₃ by over half.", "We haven't compared a gradient at Eu with measurement, so the known error doesn't cover it.", "We haven't compared a gradient at Pb1 and Pb2 with measurement, so the known error doesn't cover it.", "The gradients are those of the magnetic state, whose order, uneven filling of the orbitals or slight distortion can give a site a gradient or an asymmetry that the structure's symmetry forbids. Where it makes a site's atoms differ, the largest is given. An NQR line leaves out the hyperfine field of that order, which would split it.", "The remaining notes are on the crystal's structure and ground state.", "r²SCAN can make the volume of a compound of divalent Eu 5% too small."], "caution": "The crystal's structure or ground state is in some doubt; see the notes after the results.", "values": {"sites": {"Pb1": {"Vzz_1e21_V_per_m2": 5.04, "asymmetry": 0.0}, "Pb2": {"Vzz_1e21_V_per_m2": 5.83, "asymmetry": 0.0}, "Eu": {"Vzz_1e21_V_per_m2": 4.8, "asymmetry": 0.0, "isotope": "151Eu", "quadrupole_coupling_size_MHz": 105, "highest_NQR_line_MHz": 31.4}, "Br1": {"Vzz_1e21_V_per_m2": -2.56, "asymmetry": 0.0, "Vzz_axis": "along c", "isotope": "79Br", "quadrupole_coupling_size_MHz": 19.1, "highest_NQR_line_MHz": 9.56}, "Br2": {"Vzz_1e21_V_per_m2": -2.31, "asymmetry": 0.0, "Vzz_axis": "along c", "isotope": "79Br", "quadrupole_coupling_size_MHz": 17.2, "highest_NQR_line_MHz": 8.61}, "Br3": {"Vzz_1e21_V_per_m2": -2.54, "asymmetry": 0.0, "Vzz_axis": "along c", "isotope": "79Br", "quadrupole_coupling_size_MHz": 19.0, "highest_NQR_line_MHz": 9.48}, "Br4": {"Vzz_1e21_V_per_m2": -2.01, "asymmetry": 0.0, "Vzz_axis": "along c", "isotope": "79Br", "quadrupole_coupling_size_MHz": 15.0, "highest_NQR_line_MHz": 7.51}}}, "structure": {"cell": {"a": 4.434, "c": 74.494}, "sites": [["Pb", "3a", 0, 0, 0], ["Pb", "3b", 0, 0, 0.5], ["Eu", "6c", 0, 0, 0.0835], ["Br", "6c", 0, 0, 0.1888], ["Br", "6c", 0, 0, 0.2712], ["Br", "6c", 0, 0, 0.3555], ["Br", "6c", 0, 0, 0.4382]], "relaxed_in": "r²SCAN+rVV10", "starting_structure": "a calculated one, made by putting other elements into a structure from the Materials Project or the Crystallography Open Database and relaxing it with the learned potential PET-OMat"}, "ground_state": {"method": "r²SCAN+rVV10", "program": "dft", "energy_above_hull_meV_per_atom": 52, "magnetic_order": "ferromagnetic", "kind_of_order_is_decided_in_this_method": false}, "notes_on_the_results": {"notes": ["By Löwdin's projections, Br1's p orbital along the axis of Vzz holds 1.82 electrons, and the two across it 1.78 each on average; Br2's p orbital along the axis of Vzz holds 1.81 electrons, and the two across it 1.79 each on average; Br3's p orbital along the axis of Vzz holds 1.82 electrons, and the two across it 1.78 each on average. These counts move charge from anions to cations, so they compare only between sites with like neighbours, and to about 0.03 electron. In our tests an imbalance of under 0.2 electron followed the gradient poorly.", "At Pb1, Pb2 and Eu, a coarser mesh of k-points may change the gradient by up to a quarter, or by 0.04 × 10²¹ V/m² where it is small.", "The remaining notes are on the crystal's structure and ground state.", "The magnetic order is undecided, since the lowest states are too close to rank with confidence.", "r²SCAN puts europium's filled 4f states too high, which often closes a gap, and then makes its magnetic order unreliable. In that functional the crystal's electrons nearly fill whole bands, so the real one may well be a semiconductor.", "Spin–orbit coupling takes the ground state's density of states at the Fermi level from 0.12 to 0.97 per eV per atom. So large a change may come from a sharp peak, and is then unreliable.", "r²SCAN+rVV10 can choose the wrong magnetic order in a metal."]}, "run_times": {"this_property": ["r²SCAN+rVV10 single point with electric field gradients, 2 runs (12 atoms, spin-polarised): 99 s (242 k-points) and 3.2 min (529 k-points) on 16 vCPUs (Intel Xeon).", "r²SCAN+rVV10 single point (12 atoms, 242 k-points, spin-polarised): 2.0 min on 16 vCPUs (Intel Xeon).", "Together these used 1.8 vCPU-hours."]}}